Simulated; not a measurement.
{"reaction": "Cu(acac) + H2O → Cu(OH) + Hacac", "what": "Exchange of acac in (acetylacetonato)copper with H2O, in the gas", "ligands": {"acac": "acetylacetonato", "OH": "hydroxo"}, "about": "Each species is calculated as one uncharged molecule in vacuum, in its lowest form found, whatever its form in a real solid, liquid or vapour. Molecules are chosen to fill series, and some have never been made.", "series": ["Exchange of acac in M(acac) with H2O, in the gas", "Exchange of X in CuX with H2O, in the gas"], "method": {"program": "The DFT code, in Gaussian basis sets, with all electrons and scalar relativity (X2C).", "structures": "Shapes, conformers and spins were searched with the learned potential OrbMol-v2. The lowest few of each spin were then relaxed in PBE0-D3(BJ), which also gave the harmonic vibrations. That used x2c-TZVPPall on C and H, and the energies' basis on other atoms.", "energies": "Single points on those structures, each with a search for lower electronic states, in x2c-TZVPPall (quadruple zeta from K on) with added diffuse functions, and with no counterpoise correction. Open shells are unrestricted, and so is a singlet where that lowers it. Each species has the spin that is lowest in ωB97M-V, which is the main method. ωB97M(2) is a double hybrid. Its second-order term can fail badly for a partly filled d shell, above all in the first row.", "CCSD(T)": "On restricted Hartree–Fock orbitals, in x2c-TZVPPall, plus MP2's change on going to x2c-QZVPPall with added diffuse functions. Hf to Hg instead have cc-pwCVTZ-PP and cc-pwCVQZ-PP, with core potentials. The valence is correlated, with any shells just under it, and the rest is frozen. It isn't extrapolated to a complete basis.", "thermal_terms": "An ideal gas at 1 bar, of rigid rotors with PBE0-D3(BJ)'s unscaled harmonic vibrations. The entropy of modes under about 100 cm⁻¹ is damped by Grimme's formula. Only one conformer counts, so entropies and free energies of floppy molecules are rough. All the methods share these terms, and the spin–orbit shift.", "charges_and_bond_orders": "Intrinsic charges and spin populations come from the DFT code's own form of intrinsic atomic orbitals, and bond orders are Wiberg–Mayer indices in similar orbitals.", "spin_orbit_coupling": "Only degenerate radicals' first-order lowering is counted, from their PBE0 orbitals, or for a free atom from the DFT code's built-in PBE atom."}, "check_against_measurements": "This reaction counts as unchecked, as the check had too few cases like it. On 30 measured exchange enthalpies (nearly all the mean, per ligand, of replacing all of a centre's halides, methyls or hydrides with HF or water), ωB97M-V is off by a mean of 5 kJ/mol (11%), and passes the marks that were set beforehand.", "check_of_the_search": "Of 139 random reactions that were searched again, with 2.5 times the effort and other random starts, 0 of 263 species and 2 of 32 saddles came out over 4 kJ/mol lower. The largest fall in a barrier was 41 kJ/mol (13%). The reaction enthalpies moved by a mean of 0.1 kJ/mol (0.04%). That leaves out 1 whose repeat hadn't ended.", "doubts": ["Some of these results are doubtful; see the notes after them."], "products_less_reactants": {"enthalpy_at_298_K_kJ_per_mol": {"ωB97M-V": 111.6, "PBE0-D3(BJ)": 108.4, "r²SCAN-D4": 112.4, "ωB97M(2)": 122.2, "CCSD(T)": 130.8}, "agreement": "The 5 values agree on its sign. They span 22 kJ/mol, or 20% of ωB97M-V's.", "its_parts_kJ_per_mol": {"ωB97M-V electronic energy": 112.0, "spin–orbit shift": 0.0, "PBE0-D3(BJ) zero-point energy": 2.5, "heating to 298 K": -2.9}, "PBE0-D3(BJ)_entropy_at_298_K_J_per_mol_K": 34, "ωB97M-V_Gibbs_energy_at_1_bar_kJ_per_mol": {"298 K": 101, "500 K": 94, "700 K": 88}, "D3(BJ)_dispersion's_part_of_PBE0's_value_kJ_per_mol": 4.5}, "barrier": {"path": "One step, in the reactant's spin, in which one molecule of the co-reactant binds to the centre, and passes a hydrogen to the leaving ligand's donor atom. No other mechanism was searched, and one may be faster. Any complex of the two reactants isn't calculated here. Where a Lewis acid meets a base such as NH3 or H2O, the barrier from their complex can be higher by 100 kJ/mol or more.", "no_result": "In 48 tries the learned potential OrbMol-v2 found no saddle point that joins these reactants and products. That doesn't show that there is none."}, "species": [{"species": "Cu(acac)", "name": "(acetylacetonato)copper", "formula": "C5H7CuO2", "spin": "singlet", "spins_tried": ["singlet", "triplet"], "starts_relaxed": {"by the learned potential": 30, "by DFT, until clearly higher": 2}, "in_PBE0-D3(BJ)": {"bonds_to_the_centre": [{"ligand": "acac", "count": 1, "binds": "by 2 of its 2 possible donor atoms", "distances_Å": {"Cu–O": [1.877, 1.877]}, "sum_of_those_bonds'_orders": 0.59, "ligand's_intrinsic_charge_e": -0.72}], "angles_degrees": {"O–Cu–O": [115]}, "centre's_charge_e": {"intrinsic": 0.71, "Bader": 0.69}, "dipole_moment_D": 0.89, "highest_filled_level_eV": -5.9, "orbital_gap_eV": 4.65, "zero_point_energy_kJ_per_mol": 295.5, "entropy_at_298_K_J_per_mol_K": 389, "strongest_harmonic_infrared_bands_[cm⁻¹,km/mol]": [[1438, 440], [1470, 78], [1496, 187], [1552, 335], [1607, 384]], "atoms_Å": "Cu 0.000 0.000 0.000; C -3.545 -0.303 1.868; C -2.378 0.107 1.014; O -1.358 -0.647 1.123; C -2.526 1.251 0.203; C -1.638 1.881 -0.692; C -2.121 3.107 -1.413; O -0.445 1.539 -0.979; H -4.401 0.359 1.760; H -3.230 -0.323 2.913; H -3.837 -1.321 1.603; H -3.492 1.729 0.281; H -1.451 3.939 -1.186; H -3.139 3.381 -1.148; H -2.060 2.933 -2.489"}}, {"species": "H2O", "name": "water", "formula": "H2O", "smiles": "O", "spin": "singlet"}, {"species": "Cu(OH)", "name": "hydroxocopper", "formula": "HCuO", "spin": "singlet", "spins_tried": ["singlet", "triplet"], "starts_relaxed": {"by the learned potential": 14, "by DFT, until clearly higher": 6}, "in_PBE0-D3(BJ)": {"bonds_to_the_centre": [{"ligand": "OH", "count": 1, "distances_Å": {"Cu–O": 1.763}, "bond_order": 0.73, "relaxed_force_constant_N_per_m": 310, "ligand's_intrinsic_charge_e": -0.61}], "centre's_charge_e": {"intrinsic": 0.61, "Bader": 0.56}, "dipole_moment_D": 3.79, "highest_filled_level_eV": -6.85, "orbital_gap_eV": 4.24, "zero_point_energy_kJ_per_mol": 31.8, "entropy_at_298_K_J_per_mol_K": 245, "strongest_harmonic_infrared_bands_[cm⁻¹,km/mol]": [[634, 40], [802, 72], [3876, 42]], "atoms_Å": "Cu 0.000 0.000 0.000; O -0.950 0.888 -1.190; H -0.386 1.514 -1.651"}}, {"species": "Hacac", "name": "acetylacetone (enol)", "formula": "C5H8O2", "smiles": "CC(=O)/C=C(/C)O", "spin": "singlet"}], "notes_on_the_results": {"doubts": ["CCSD(T) is unsure for Cu(OH), whose T1 diagnostic is 0.041."]}, "run_times": ["search over shapes, conformers and spins, with the learned potential OrbMol-v2, 4 runs (3 to 15 atoms): 13 to 66 s each on 4 vCPUs (AMD EPYC).", "PBE0-D3(BJ) relaxations and vibrations, in the DFT code (15 atoms): 197 s on 8 vCPUs (AMD EPYC).", "single points in four functionals, with PBE0's charges and bond orders, in the DFT code (15 atoms): 237 s on 8 vCPUs (AMD EPYC).", "PBE0-D3(BJ) relaxations and vibrations, in the DFT code, 3 runs (3 to 15 atoms): 7 to 84 s each on 4 vCPUs (AMD EPYC).", "single points in four functionals, with PBE0's charges and bond orders, in the DFT code, 3 runs (3 to 15 atoms): 13 to 89 s each on 4 vCPUs (AMD EPYC).", "CCSD(T) in a triple-zeta basis, and MP2 in a quadruple-zeta one, in the DFT code, 2 runs (15 atoms): 54 to 225 s each on 16 vCPUs (AMD EPYC).", "CCSD(T) in a triple-zeta basis, and MP2 in a quadruple-zeta one, in the DFT code, 2 runs (3 atoms): 3 to 12 s each on 4 vCPUs (AMD EPYC).", "search for the saddle point, with the learned potential OrbMol-v2 (18 atoms): 796 s on 4 vCPUs (AMD EPYC)."]}